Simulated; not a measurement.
{"material": "HfO2 with Ca on 3.12% of the cation sites and compensating vacancies on 1.56% of the O sites, as a (111) film at 0% biaxial strain", "series": ["Fluorite oxides with 1 Ca on cation sites and 1 anion vacancy, in a cell of 32 formula units, as a (111) film at 0% strain: the host changes", "HfO2 with 1 X on cation sites and 1 anion vacancy, in a cell of 32 formula units, as a (111) film at 0% strain: the element X changes", "HfO2 with n Ca on cation sites and n anion vacancies, in a cell of 32 formula units, as a (111) film at 0% strain: the number n changes", "HfO2 with 1 Ca on cation sites and 1 anion vacancy, in a cell of 32 formula units, as a (111) film: the strain changes"], "method": "Plane-wave PAW DFT in our DFT code, with static nuclei, in a neutral periodic cell of 32 formula units, Hf31CaO63. Structures were searched with the learned potential PET-MAD, which also proposed the steps, and relaxed on r²SCAN+rVV10's forces at the k-point (¼, ¼, ¼). Values in r²SCAN, PBEsol and LDA are each relaxed again in that functional, on its own lattice, and HSE06's are single points on the r²SCAN+rVV10 structures. Energies, gaps and charges are taken on four k-points that include Γ, after a search for lower electronic states, which also tries spin in the main method, and in the others if the gap is narrow. A gap is between the last filled and the first empty level there, a defect's included. The smooth cutoff is centred at 570 eV, or 510 eV in HSE06. The film is a bulk cell with no surfaces, whose plane is held at this strain from the same composition's stress-free polar phase (positive is tensile). It can stretch and shear out of that plane. The polar phase's long axis is a, its polar and spacer layers alternate along b, and its polar axis is c. Space groups are those of the pure oxides. The starting state was tested for a plateau by relaxing its atoms further, towards 0.001 eV/Å, and then its cell if they moved, and any fall of over 0.5 meV per formula unit was kept. The reversed states and any minimum on a route weren't tested so. The cations are in one fixed quasi-random arrangement. Coordinations are Hoppe's effective ones, with their weighted bond lengths. The dopants' and vacancies' sites aren't searched again in the reversed state, so it can differ in energy. Uniform reversal is a climbing elastic band on which the rows of anions along c are held in step, as is the ions' net shift along a and b. The atoms are otherwise free. A barrier is its top over the starting state. That top wasn't tested for a second unstable direction, so a lower way may lie beside it. The polarisation is half the charge that a reversal moves along c, by Berry phases. Those phases, and the images' and the reversed state's energies, are at (¼, ¼, ¼). The steepest slope is the field along c at which the band's own path would run downhill throughout. Nothing is relaxed in a field, so it only estimates the intrinsic coercive field. Real films switch by nuclei and moving walls, at lower fields. The free path holds no atoms, and its barrier depends on the cell's size. It was searched with PET-MAD, on which its way between the saddles rests. The other methods have only the saddle that is highest in the main one.", "known_errors": ["The checks against measurements give mean differences, for r²SCAN+rVV10 unless another method is named. Our marks were set beforehand. A value's is in brackets, and changes between compositions or stresses have to be within 50% of their size, with 80% going the right way.", "The polarisation by the tetragonal route, against spontaneous ones inferred from Y-doped HfO2 films: 12% off on 3 values (mark 20%). This met our marks.", "That polarisation, against √3 times the remanent one of (111) HfO2 films with Ce, Y or Zr: 2.1 times as large on 5 values (mark 20%); the changes are 46% off; 2 of 2 go the right way. This missed our marks. A remanent value counts only the part of a film that is polar and switches.", "The steepest slope of a uniform reversal's energy against its polarisation, on the route where it's least, against the coercive fields along c of (111) HfO2 films with Ce, Y or Zr: 7.7 times as large on 5 values (mark 50%). This missed our marks. Films switch by nuclei and moving walls.", "Barriers have no measured values. Other dopants weren't checked, nor the effects of vacancies or strain.", "VASP's r²SCAN+rVV10 differs by 4% on 22 barriers (of 74 meV per formula unit on average).", "In undoped crystals, on 24 barriers (of 106 meV per formula unit on average), the differences from the RPA are 5% for r²SCAN+rVV10, 7% for r²SCAN, 5% for PBEsol, 9% for LDA and 12% for HSE06.", "The free path is searched twice, the second time harder, and the lower sound one is kept. ", "Our DFT code warns that the Berry phases' mesh is coarse, but 2×2×4 k-points changed 15 polarisations by 0.3% at most.", "Another quasi-random arrangement of the dopants changed 48 uniform barriers by 11% on average, and 37 meV per formula unit at most."], "starting_state": {"r²SCAN+rVV10": {"a_b_c_A": [5.235, 5.025, 5.063], "volume_per_cation_site_A3": 33.29, "by_element": {"Ca": {"coordination": 5.9, "bond_A": 2.293, "bader_charge_e": 1.58}, "Hf": {"coordination": 6.7, "bond_A": 2.128, "bader_charge_e": 2.73}, "O": {"coordination": 3.4, "bond_A": 2.13, "bader_charge_e": -1.37}}, "mean_anion_shifts_from_fluorite_A": {"tetragonal_along_a": 0.342, "polar_along_c": 0.276, "antipolar_along_c": 0.276}, "mean_stress_in_the_plane_GPa": 0.2}, "gap_eV": {"r²SCAN+rVV10": 4.05, "HSE06": 5.21}}, "uniform_reversal": {"by the tetragonal structure": {"motion": "The threefold oxygens go back through their fluorite sites, and the same layers end polar.", "barrier_meV_per_formula_unit": {"r²SCAN+rVV10": 66.8, "r²SCAN": 70.2, "PBEsol": 62.1, "LDA": 61.2, "HSE06": 62.6}, "polarisation_uC_per_cm2": {"r²SCAN+rVV10": 49.4, "r²SCAN": 47.9, "PBEsol": 49.9, "LDA": 52.1}, "steepest_slope_as_a_field_there_and_back_MV_per_cm": {"r²SCAN+rVV10": [15.6, 13.1], "r²SCAN": [18.5, 16.0], "PBEsol": [14.7, 12.2], "LDA": [14.3, 12.7]}, "reversed_state's_energy_meV_per_formula_unit": {"r²SCAN+rVV10": 17.3, "r²SCAN": 16.4, "PBEsol": 15.4, "LDA": 16.2}, "r²SCAN+rVV10": {"tetragonal_minimum": "yes", "polarisation_normal_to_the_film_uC_per_cm2": 28.8, "anions'_mean_travel_against_the_cations_A": 0.535, "effective_charge_of_an_anion_over_that_travel_e": -1.95, "images": {"charge_switched_uC_per_cm2": [0.0, 5.6, 11.4, 17.8, 24.5, 31.1, 40.9, 53.8, 66.2, 76.3, 85.0, 92.3, 98.8], "energy_meV_per_formula_unit": [0.0, 7.8, 25.6, 44.7, 57.1, 60.5, 58.3, 62.8, 66.8, 62.5, 46.2, 26.6, 17.3], "largest_force_left_eV_per_A": 0.04}}, "top": {"r²SCAN+rVV10": {"a_b_c_A": [5.195, 5.047, 5.062], "angles_deg": [89.7, 90.5, 90.2], "volume_per_cation_site_A3": 33.18, "by_element": {"Ca": {"coordination": 6.5, "bond_A": 2.301, "bader_charge_e": 1.58}, "Hf": {"coordination": 6.4, "bond_A": 2.122, "bader_charge_e": 2.73}, "O": {"coordination": 3.3, "bond_A": 2.126, "bader_charge_e": -1.37}}, "mean_anion_shifts_from_fluorite_A": {"tetragonal_along_a": 0.28, "polar_along_c": -0.077, "antipolar_along_c": -0.078}, "mean_stress_in_the_plane_GPa": -1.6}, "gap_eV": {"r²SCAN+rVV10": 4.62, "HSE06": 5.78}}}, "with the layers changing roles": {"motion": "The spacer layers turn polar as the polar ones turn into spacers. Halfway is the Pbcn structure, or the tetragonal one where the antipolar shift vanishes.", "barrier_meV_per_formula_unit": {"r²SCAN+rVV10": 91.7, "r²SCAN": 69.2, "PBEsol": 84.2, "HSE06": 61.4}, "HSE06_along_the_band": {"about": "The r²SCAN+rVV10 top is image 6, where the start is 0. HSE06 was run on each inner image whose r²SCAN+rVV10 energy over the start is positive and exceeds 80% of HSE06's at that top, and its highest counts as its top. Its own path wasn't relaxed.", "energy_by_image_meV_per_formula_unit": {"3": 47.5, "4": 57.6, "5": 61.0, "6": 61.4, "7": 61.2, "8": 60.4, "9": 54.2, "10": 40.1}}, "another_way": "In r²SCAN+rVV10 this band keeps an antipolar shift halfway, as the Pbcn structure does. A second band to the same state, begun by the tetragonal structure, has a barrier of 75.6 meV per formula unit. So this route's other values aren't for the lowest way to that state.", "polarisation_uC_per_cm2": {"r²SCAN+rVV10": 50.3, "r²SCAN": 48.4, "PBEsol": 50.6, "LDA": 52.9}, "steepest_slope_as_a_field_there_and_back_MV_per_cm": {"r²SCAN+rVV10": [15.4, 13.6], "r²SCAN": [13.2, 11.4], "PBEsol": [14.7, 12.6]}, "reversed_state's_energy_meV_per_formula_unit": {"r²SCAN+rVV10": 18.0, "r²SCAN": 17.2, "PBEsol": 18.4, "LDA": 20.4}, "no_field": "In LDA the band takes another way, or is too irregular for one.", "antipolar_shift_near_halfway_A": {"r²SCAN+rVV10": 0.25, "r²SCAN": 0.29, "PBEsol": 0.24, "LDA": 0.04}, "r²SCAN+rVV10": {"polarisation_normal_to_the_film_uC_per_cm2": 29.3, "anions'_mean_travel_against_the_cations_A": 0.545, "effective_charge_of_an_anion_over_that_travel_e": -1.95, "images": {"charge_switched_uC_per_cm2": [0.0, 8.5, 18.0, 27.5, 36.6, 44.5, 52.5, 60.2, 67.2, 75.1, 83.9, 92.7, 100.6], "energy_meV_per_formula_unit": [0.0, 13.6, 43.3, 68.0, 83.3, 90.3, 91.9, 90.9, 86.3, 74.3, 53.0, 28.8, 18.0], "largest_force_left_eV_per_A": 0.04}}, "top": {"r²SCAN+rVV10": {"a_b_c_A": [5.415, 4.998, 5.14], "angles_deg": [89.4, 87.2, 88.2], "volume_per_cation_site_A3": 34.72, "by_element": {"Ca": {"coordination": 5.7, "bond_A": 2.29, "bader_charge_e": 1.58}, "Hf": {"coordination": 5.9, "bond_A": 2.093, "bader_charge_e": 2.73}, "O": {"coordination": 3.0, "bond_A": 2.099, "bader_charge_e": -1.37}}, "mean_anion_shifts_from_fluorite_A": {"tetragonal_along_a": 0.411, "polar_along_c": -0.006, "antipolar_along_c": 0.246}, "mean_stress_in_the_plane_GPa": -0.4}, "gap_eV": {"r²SCAN+rVV10": 4.26, "HSE06": 5.43}}}, "across the cation planes": {"motion": "The threefold oxygens go on through a plane of cations, by the Pbcm structure. That moves charge the opposite way to the other two routes.", "barrier_meV_per_formula_unit": {"r²SCAN+rVV10": 166.3, "r²SCAN": 177.3, "PBEsol": 166.6, "LDA": 163.7, "HSE06": 193.0}, "polarisation_uC_per_cm2": {"r²SCAN+rVV10": 66.6, "r²SCAN": 67.7, "PBEsol": 66.3, "LDA": 66.1}, "steepest_slope_as_a_field_there_and_back_MV_per_cm": {"r²SCAN+rVV10": [19.5, 18.3], "r²SCAN": [20.0, 19.2], "PBEsol": [19.8, 18.6], "LDA": [21.7, 20.0]}, "reversed_state's_energy_meV_per_formula_unit": {"r²SCAN+rVV10": -0.1, "r²SCAN": -0.1, "PBEsol": -0.1, "LDA": -0.1}, "r²SCAN+rVV10": {"polarisation_normal_to_the_film_uC_per_cm2": 38.8, "anions'_mean_travel_against_the_cations_A": 0.694, "effective_charge_of_an_anion_over_that_travel_e": -2.03, "images": {"charge_switched_uC_per_cm2": [0.0, 6.8, 16.1, 28.9, 45.7, 65.4, 85.1, 102.2, 116.2, 126.3, 133.2], "energy_meV_per_formula_unit": [0.0, 8.9, 40.6, 91.7, 143.5, 165.9, 143.9, 93.7, 41.5, 8.9, -0.1], "largest_force_left_eV_per_A": 0.07}}, "top": {"r²SCAN+rVV10": {"a_b_c_A": [5.27, 4.975, 4.989], "angles_deg": [91.4, 90.4, 90.1], "volume_per_cation_site_A3": 32.69, "by_element": {"Ca": {"coordination": 5.3, "bond_A": 2.279, "bader_charge_e": 1.58}, "Hf": {"coordination": 6.1, "bond_A": 2.112, "bader_charge_e": 2.71}, "O": {"coordination": 3.1, "bond_A": 2.103, "bader_charge_e": -1.36}}, "mean_anion_shifts_from_fluorite_A": {"tetragonal_along_a": 0.353, "polar_along_c": 0.607, "antipolar_along_c": 0.607}, "mean_stress_in_the_plane_GPa": 0.9}, "gap_eV": {"r²SCAN+rVV10": 3.88, "HSE06": 4.97}}}}, "easiest_uniform_route": {"r²SCAN+rVV10": "by the tetragonal structure", "r²SCAN": "with the layers changing roles or by the tetragonal structure (within 2 meV)", "PBEsol": "by the tetragonal structure", "HSE06": "with the layers changing roles or by the tetragonal structure (within 2 meV)", "note": "r²SCAN+rVV10 counts the second band with the layers changing roles. The other methods have only the first bands."}, "lowest_free_path_found": {"search": "PET-MAD relaxed 14 paths, towards 3 reversed states. The one that was kept, by its r²SCAN+rVV10 top, began as the route across the cation planes, taken by single rows of oxygen. It has 10 high summits in PET-MAD, of which r²SCAN+rVV10 refined 1. No path began from the second, lower band with the layers changing roles, which might have led to a lower one.", "barrier_meV_per_formula_unit": {"r²SCAN+rVV10": 52.9, "r²SCAN": 52.5, "PBEsol": 50.4, "LDA": 53.7, "HSE06": 51.0}, "PET-MAD": {"deepest_well_on_the_way_under_both_polar_states_meV_per_formula_unit": 13}, "r²SCAN+rVV10": {"barrier_eV_per_cell": 1.69, "barrier_over_the_lowest_uniform_one": 0.79, "rows_of_oxygen_at_the_top": {"under a fifth of the way": 6, "on their way": 2, "over four fifths of the way": 0}}, "top": {"r²SCAN+rVV10": {"a_b_c_A": [5.207, 5.053, 5.108], "angles_deg": [89.1, 89.8, 90.0], "volume_per_cation_site_A3": 33.59, "by_element": {"Ca": {"coordination": 6.1, "bond_A": 2.331, "bader_charge_e": 1.59}, "Hf": {"coordination": 6.6, "bond_A": 2.129, "bader_charge_e": 2.73}, "O": {"coordination": 3.3, "bond_A": 2.128, "bader_charge_e": -1.37}}, "mean_anion_shifts_from_fluorite_A": {"tetragonal_along_a": 0.317, "polar_along_c": 0.383, "antipolar_along_c": 0.384}, "mean_stress_in_the_plane_GPa": 2.7}, "gap_eV": {"r²SCAN+rVV10": 4.39, "HSE06": 5.51}}}, "changes": {"from": "HfO2 with Ca on 3.12% of the cation sites and compensating vacancies on 1.56% of the O sites, stress-free", "the barrier to uniform reversal by the tetragonal structure, in meV per formula unit": {"r²SCAN+rVV10": 1.2, "r²SCAN": 0.3, "PBEsol": 1.0, "LDA": 2.2, "HSE06": 2.5, "methods_agree_on_the_sign": "too close to tell"}, "the barrier to uniform reversal with the layers changing roles, in meV per formula unit": {"r²SCAN+rVV10": -9.9, "r²SCAN": -5.3, "PBEsol": -13.9, "HSE06": -0.1, "methods_agree_on_the_sign": "too close to tell among these, but there is no value in LDA", "note": "The other case's record lists a doubt on this."}, "the barrier to uniform reversal across the cation planes, in meV per formula unit": {"r²SCAN+rVV10": 0.6, "r²SCAN": -0.7, "PBEsol": -0.8, "LDA": -0.9, "HSE06": -2.1, "methods_agree_on_the_sign": "too close to tell"}, "the barrier on the lowest free path found, in meV per formula unit": {"r²SCAN+rVV10": -3.3, "r²SCAN": -7.8, "PBEsol": -4.6, "LDA": -1.1, "methods_agree_on_the_sign": "too close to tell"}, "the polarisation that reverses by the tetragonal structure, in μC/cm²": {"r²SCAN+rVV10": 0.0, "r²SCAN": 0.1, "PBEsol": 0.0, "LDA": 0.0, "methods_agree_on_the_sign": "too close to tell"}, "the polarisation that reverses across the cation planes, in μC/cm²": {"r²SCAN+rVV10": 0.2, "r²SCAN": 0.1, "PBEsol": 0.0, "LDA": 0.0, "methods_agree_on_the_sign": "too close to tell"}}, "r²SCAN+rVV10_structure_at_the_top_by_the_tetragonal_structure": {"cell_A": [[10.39, 0.052, -0.003], [-0.08, 10.095, -0.003], [-0.08, 0.052, 10.123]], "fractional_positions": {"Ca": "0.9975 0.0024 0.0220", "Hf": "0.9947 0.0016 0.5276; 0.0077 0.2385 0.2665; 0.0078 0.2463 0.7761; 0.9935 0.5071 0.0234; 0.9929 0.4898 0.5120; 0.0054 0.7513 0.2717; 0.0191 0.7305 0.7584; 0.2513 0.9980 0.2691; 0.2608 0.0098 0.7806; 0.2417 0.2473 0.0226; 0.2401 0.2462 0.5248; 0.2496 0.5038 0.2748; 0.2668 0.5086 0.7806; 0.2397 0.7500 0.0264; 0.2481 0.7538 0.5245; 0.4949 0.0062 0.0281; 0.4890 0.0092 0.5248; 0.4990 0.2483 0.2744; 0.5109 0.2579 0.7760; 0.4905 0.5096 0.0338; 0.4870 0.5019 0.5199; 0.5058 0.7483 0.2843; 0.5182 0.7499 0.7788; 0.7516 0.9960 0.2678; 0.7420 0.0140 0.7611; 0.7439 0.2372 0.0241; 0.7497 0.2476 0.5104; 0.7544 0.4919 0.2685; 0.7578 0.5006 0.7674; 0.7417 0.7393 0.0351; 0.7570 0.7490 0.5225", "O": "0.1467 0.1246 0.1516; 0.0989 0.1152 0.3966; 0.1464 0.1077 0.6420; 0.1177 0.1263 0.8901; 0.0856 0.3615 0.1257; 0.1506 0.3661 0.3812; 0.0842 0.3503 0.6224; 0.1675 0.3659 0.8745; 0.1416 0.6140 0.1428; 0.0993 0.6169 0.3942; 0.1537 0.6159 0.6481; 0.1152 0.6151 0.8966; 0.1066 0.8583 0.1412; 0.1577 0.8637 0.3811; 0.0927 0.8524 0.6192; 0.1484 0.8650 0.8749; 0.3937 0.1388 0.1423; 0.3478 0.1320 0.3927; 0.3959 0.1440 0.6441; 0.3614 0.1428 0.8954; 0.3360 0.3954 0.1258; 0.4005 0.3866 0.3776; 0.3347 0.3946 0.6257; 0.4196 0.4007 0.8785; 0.3912 0.6420 0.1486; 0.3498 0.6316 0.3946; 0.4077 0.6425 0.6449; 0.3624 0.6449 0.8967; 0.3448 0.8948 0.1238; 0.4051 0.8861 0.3845; 0.3394 0.8969 0.6291; 0.4178 0.8963 0.8764; 0.6389 0.1144 0.1459; 0.5994 0.1232 0.3949; 0.6427 0.1433 0.6439; 0.6043 0.1190 0.8942; 0.5903 0.3640 0.1344; 0.6464 0.3720 0.3888; 0.5920 0.3972 0.6490; 0.6707 0.3593 0.8802; 0.6377 0.6173 0.1622; 0.6007 0.6306 0.4164; 0.6633 0.6497 0.6676; 0.6107 0.6198 0.9102; 0.5949 0.8657 0.1419; 0.6558 0.8711 0.3952; 0.5960 0.8943 0.6509; 0.6843 0.8709 0.8941; 0.8802 0.1375 0.1552; 0.8491 0.1128 0.4029; 0.8940 0.1294 0.6461; 0.8546 0.1286 0.8906; 0.8358 0.3924 0.1152; 0.8977 0.3680 0.3754; 0.8362 0.3861 0.6221; 0.9193 0.4015 0.8665; 0.8921 0.6259 0.1525; 0.8461 0.6152 0.4010; 0.9060 0.6187 0.6420; 0.8674 0.6581 0.8969; 0.8478 0.8736 0.1406; 0.9036 0.8680 0.3982; 0.8552 0.8758 0.6638"}}, "notes_on_the_results": {"doubts": ["In LDA the band with the layers changing roles settled on another way than in r²SCAN+rVV10, so its top (70.6 meV per formula unit) isn't counted as this route's barrier."]}, "run_times": ["tighter r²SCAN+rVV10 relaxations of the phases in our DFT code, 6 runs (95 atoms): 59 to 133 s each on 8 vCPUs (AMD EPYC, Intel Xeon).", "one route's r²SCAN+rVV10 relaxations and elastic bands in our DFT code, with starts and steps from PET-MAD, 4 runs (95 atoms): 582 to 1,515 s each on 8 vCPUs (AMD EPYC, Intel Xeon).", "a search for paths with PET-MAD, and its r²SCAN+rVV10 saddles in our DFT code, 2 runs (95 atoms): 2,085 to 3,268 s each on 16 vCPUs (Intel Xeon).", "r²SCAN+rVV10 single points in our DFT code, with a search for lower electronic states and Bader charges (95 atoms): 2,484 s on 8 vCPUs (Intel Xeon).", "the phases, bands and saddle relaxed again in r²SCAN, in our DFT code, with steps from PET-MAD (95 atoms): 3,073 s on 8 vCPUs (Intel Xeon).", "tighter r²SCAN relaxations of the phases in our DFT code (95 atoms): 559 s on 8 vCPUs (Intel Xeon).", "r²SCAN single points in our DFT code, with a search for lower electronic states (95 atoms): 798 s on 8 vCPUs (AMD EPYC).", "the phases, bands and saddle relaxed again in PBEsol, in our DFT code, with steps from PET-MAD (95 atoms): 1,105 s on 8 vCPUs (Intel Xeon).", "tighter PBEsol relaxations of the phases in our DFT code (95 atoms): 436 s on 8 vCPUs (Intel Xeon).", "PBEsol single points in our DFT code, with a search for lower electronic states (95 atoms): 215 s on 8 vCPUs (Intel Xeon).", "the phases, bands and saddle relaxed again in LDA, in our DFT code, with steps from PET-MAD (95 atoms): 1,840 s on 8 vCPUs (Intel Xeon).", "tighter LDA relaxations of the phases in our DFT code (95 atoms): 149 s on 8 vCPUs (AMD EPYC).", "LDA single points in our DFT code, with a search for lower electronic states (95 atoms): 471 s on 8 vCPUs (Intel Xeon).", "HSE06 single points in our DFT code, with a search for lower electronic states (95 atoms): 8,683 s on 16 vCPUs (Intel Xeon).", "r²SCAN+rVV10 single points in our DFT code, with a search for lower electronic states and Berry phases (95 atoms): 3,138 s on 8 vCPUs (AMD EPYC).", "r²SCAN single points in our DFT code, with a search for lower electronic states and Berry phases (95 atoms): 5,272 s on 8 vCPUs (Intel Xeon).", "PBEsol single points in our DFT code, with a search for lower electronic states and Berry phases (95 atoms): 2,286 s on 8 vCPUs (Intel Xeon).", "LDA single points in our DFT code, with a search for lower electronic states and Berry phases (95 atoms): 899 s on 8 vCPUs (Intel Xeon).", "r²SCAN+rVV10 single points in our DFT code, with a search for lower electronic states (95 atoms): 194 s on 8 vCPUs (AMD EPYC).", "HSE06 single points in our DFT code, with a search for lower electronic states (95 atoms): 74 s on one H100."]}